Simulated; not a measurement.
{"series": "Permittivity and gap: perovskite SrZrO₃ with 1 M for Zr and 1 O vacancy in 8 formula units, in the lowest arrangement found, stress-free", "what_changes": "M", "about": "These values are gathered from the members' own records, and the series may have further members that aren't given here. A pair of members is compared in the methods that have both. The methods disagree on it if two put it in opposite orders, each by more than any stated margin, and it's otherwise too close to tell if one is within that margin. Signs are counted likewise. A percentage is null where the mean size is within the margin. Agreement between methods doesn't show that they're right.", "quantities": [{"quantity": "1000 over the mean static permittivity", "methods_and_checks": ["DFT in VASP at 0 K, in small ordered cells, from structures that the learned potential PET-MAD proposed. Each functional has its own relaxations. A ferroelectric cell's permittivity is that of one frozen domain. So a dopant or strain that makes it more polar can lower it here, and yet raise it at room temperature, by bringing the Curie point nearer. No such permittivity has a check against measurements. Of the checks against measurements that bear on such cells, r²SCAN+rVV10 passed 2 and missed 1, as the members' records say. It missed the check of changes with doping and alloying. A doped cell is one arrangement in one shape of cell, either of which can decide the sign of a change."], "members": [{"member": "Ca", "note": "By formal charges, its ions' shifts give a polarisation in µC/cm² of 4.9 in r²SCAN+rVV10, 4.7 in PBEsol and 4.7 in the LDA. Its own record lists a doubt.", "r²SCAN+rVV10": 28.8, "PBEsol": 25.3, "LDA": 27.9}, {"member": "Mg", "note": "By formal charges, its ions' shifts give a polarisation in µC/cm² of 4.5 in r²SCAN+rVV10, 4.6 in PBEsol and 4.6 in the LDA. Its own record lists a doubt.", "r²SCAN+rVV10": 34.4, "PBEsol": 32.4, "LDA": 35.9}, {"member": "Sr", "note": "By formal charges, its ions' shifts give a polarisation in µC/cm² of 11.9 in r²SCAN+rVV10, 12.6 in PBEsol and 12.6 in the LDA. Its own record lists a doubt.", "r²SCAN+rVV10": 31.2, "PBEsol": 29.1, "LDA": 32.8}, {"member": "Zn", "note": "By formal charges, its ions' shifts give a polarisation in µC/cm² of 4.8 in r²SCAN+rVV10, 4.9 in PBEsol and 4.8 in the LDA. Its own record lists a doubt.", "r²SCAN+rVV10": 34.2, "PBEsol": 31.6, "LDA": 35.6}], "agreement": {"margin": 0.5, "all methods": {"on_each_member's_sign": {"agree": 4, "disagree": 0}, "on_each_pair's_order": {"agree": 5, "disagree": 0, "too_close_to_tell": 1}}, "PBEsol against r²SCAN+rVV10": {"on_each_member's_sign": {"agree": 4, "disagree": 0}, "on_each_pair's_order": {"agree": 5, "disagree": 0, "too_close_to_tell": 1}, "mean_difference": -2.55, "mean_absolute_difference_as_percent_of_the_mean_size": 7.9, "mean_absolute_difference_in_changes_between_members_as_percent_of_their_mean_size": 25.3}, "LDA against r²SCAN+rVV10": {"on_each_member's_sign": {"agree": 4, "disagree": 0}, "on_each_pair's_order": {"agree": 5, "disagree": 0, "too_close_to_tell": 1}, "mean_difference": 0.9, "mean_absolute_difference_as_percent_of_the_mean_size": 4.2, "mean_absolute_difference_in_changes_between_members_as_percent_of_their_mean_size": 38.4}}}, {"quantity": "the permittivity between fields of ±1 MV/cm along the most polarisable axis", "methods_and_checks": ["DFT in VASP at 0 K, in small ordered cells, from structures that the learned potential PET-MAD proposed. Each functional has its own relaxations. For such cells it has no check against measurements. A doped cell is one arrangement in one shape of cell, either of which can decide the sign of a change."], "members": [{"member": "Ca", "note": "Its own record lists a doubt.", "r²SCAN+rVV10": 37.3, "PBEsol": 43.4, "LDA": 40.3}, {"member": "Mg", "note": "Its own record lists a doubt.", "r²SCAN+rVV10": 32.3, "PBEsol": 35.2, "LDA": 31.3}, {"member": "Sr", "note": "Its own record lists a doubt.", "r²SCAN+rVV10": 34.1, "PBEsol": 36.8, "LDA": 32.5}, {"member": "Zn", "note": "Its own record lists a doubt.", "r²SCAN+rVV10": 31.5, "PBEsol": 34.8, "LDA": 31.0}], "agreement": {"margin": 1.1, "all methods": {"on_each_member's_sign": {"agree": 4, "disagree": 0}, "on_each_pair's_order": {"agree": 5, "disagree": 0, "too_close_to_tell": 1}}, "PBEsol against r²SCAN+rVV10": {"on_each_member's_sign": {"agree": 4, "disagree": 0}, "on_each_pair's_order": {"agree": 5, "disagree": 0, "too_close_to_tell": 1}, "mean_difference": 3.75, "mean_absolute_difference_as_percent_of_the_mean_size": 11.1, "mean_absolute_difference_in_changes_between_members_as_percent_of_their_mean_size": 55.2}, "LDA against r²SCAN+rVV10": {"on_each_member's_sign": {"agree": 4, "disagree": 0}, "on_each_pair's_order": {"agree": 5, "disagree": 0, "too_close_to_tell": 1}, "mean_difference": -0.025, "mean_absolute_difference_as_percent_of_the_mean_size": 4.5, "mean_absolute_difference_in_changes_between_members_as_percent_of_their_mean_size": 74.5}}}, {"quantity": "the gap, in eV", "methods_and_checks": ["DFT in VASP at 0 K, in small ordered cells, from structures that the learned potential PET-MAD proposed. Each functional has its own relaxations, but for the hybrids and any G₀W₀, which are on the r²SCAN+rVV10 structures. Of the checks against measurements that bear on such cells, HSE06 passed 1 and missed none, as the members' records say. A doped cell is one arrangement in one shape of cell, either of which can decide the sign of a change."], "members": [{"member": "Ca", "note": "Its own record lists a doubt.", "r²SCAN+rVV10": 3.06, "PBEsol": 2.81, "LDA": 2.74, "HSE06": 4.25, "dielectric-dependent hybrid": 4.75}, {"member": "Mg", "note": "Its own record lists a doubt.", "r²SCAN+rVV10": 3.45, "PBEsol": 3.13, "LDA": 3.16, "HSE06": 4.52, "dielectric-dependent hybrid": 5.02}, {"member": "Sr", "note": "Its own record lists a doubt.", "r²SCAN+rVV10": 2.97, "PBEsol": 2.69, "LDA": 2.61, "HSE06": 4.11, "dielectric-dependent hybrid": 4.62}, {"member": "Zn", "note": "Its own record lists a doubt.", "r²SCAN+rVV10": 2.67, "PBEsol": 2.37, "LDA": 2.33, "HSE06": 3.84, "dielectric-dependent hybrid": 4.29}], "agreement": {"margin": 0.02, "all methods": {"on_each_member's_sign": {"agree": 4, "disagree": 0}, "on_each_pair's_order": {"agree": 6, "disagree": 0}}, "PBEsol against r²SCAN+rVV10": {"on_each_member's_sign": {"agree": 4, "disagree": 0}, "on_each_pair's_order": {"agree": 6, "disagree": 0}, "mean_difference": -0.288, "mean_absolute_difference_as_percent_of_the_mean_size": 9.5, "mean_absolute_difference_in_changes_between_members_as_percent_of_their_mean_size": 9.5}, "LDA against r²SCAN+rVV10": {"on_each_member's_sign": {"agree": 4, "disagree": 0}, "on_each_pair's_order": {"agree": 6, "disagree": 0}, "mean_difference": -0.328, "mean_absolute_difference_as_percent_of_the_mean_size": 10.8, "mean_absolute_difference_in_changes_between_members_as_percent_of_their_mean_size": 9.5}, "HSE06 against r²SCAN+rVV10": {"on_each_member's_sign": {"agree": 4, "disagree": 0}, "on_each_pair's_order": {"agree": 6, "disagree": 0}, "mean_difference": 1.14, "mean_absolute_difference_as_percent_of_the_mean_size": 37.6, "mean_absolute_difference_in_changes_between_members_as_percent_of_their_mean_size": 16.0}, "dielectric-dependent hybrid against r²SCAN+rVV10": {"on_each_member's_sign": {"agree": 4, "disagree": 0}, "on_each_pair's_order": {"agree": 6, "disagree": 0}, "mean_difference": 1.63, "mean_absolute_difference_as_percent_of_the_mean_size": 53.7, "mean_absolute_difference_in_changes_between_members_as_percent_of_their_mean_size": 16.0}}}]}